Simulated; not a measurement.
{"formula": "Au2GaBi2", "space_group": "C2/m", "property": "Bader charges", "method": {"name": "r²SCAN, with Bader's analysis of the density", "program": "our DFT code", "known_error": "In our tests on over 100 crystals, our DFT code's and VASP's mean charges of an element differed by 0.01 e in the median, and by about 0.3 e at most, in perchlorates, where our DFT code's match a calculation with all the electrons."}, "notes": ["Sites are numbered by element in the order of the structure's list, and are given only where an element's atoms differ by 0.05 e or more.", "A Bader charge is not an oxidation state: in a salt it's usually smaller, and in an alloy it also counts how the atoms share the space.", "Our own script averages the atoms' charges, and gives any maximum of the density on a bond between two like atoms of a non-metal or metalloid to those atoms.", "Electrons between the atoms, as in an electride, count as an atom's unless the density has a maximum there.", "The values leave out spin–orbit coupling."], "caution": "The crystal's structure or ground state is in some doubt; see the notes after the results.", "values": {"mean_charges_e": {"Au": -0.68, "Ga": 0.6, "Bi": 0.38}, "charges_of_unlike_sites_e": {"Au1": -0.65, "Au2": -0.7}, "mean_basin_volumes_Å3": {"Au": 23.7, "Ga": 15.3, "Bi": 27.9}}, "structure": {"cell": {"a": 13.341, "b": 3.998, "c": 10.791, "beta": 124.57}, "sites": [["Au", "4i", 0.0301, 0, 0.1528], ["Au", "4i", 0.1073, 0, 0.502], ["Ga", "4i", 0.2444, 0, 0.3973], ["Bi", "4i", 0.3355, 0, 0.904], ["Bi", "4i", 0.43, 0, 0.2641]], "relaxed_in": "r²SCAN", "starting_structure": "a calculated one from the Alexandria database"}, "ground_state": {"method": "r²SCAN", "program": "our DFT code", "energy_above_hull_meV_per_atom": 86, "magnetic_order": "none"}, "notes_on_the_results": {"notes": ["The remaining notes are on the crystal's structure and ground state.", "The crystal's relaxation moved far from the starting structure."]}, "run_times": {"this_property": ["Our DFT code, r²SCAN single point with Bader charges (10 atoms, 384 k-points): 23 s on 16 vCPUs (Intel Xeon)."]}}